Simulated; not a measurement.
{"material": "amorphous Ga₀.₆Al₀.₄O₁.₅ on 4H-SiC", "family": "amorphous insulators on GaN and silicon carbide", "design": {"channel": "4H-SiC", "host": "Ga", "guest": "Al", "share": 0.4, "nitrogen": 0}, "what": "one periodic stack of amorphous Ga₀.₆Al₀.₄O₁.₅ and 4H-SiC(0001), with two interfaces", "formula": "Al18Ga28C120H24O81Si120", "method": "Quenched from the melt with the learned potential PET-MAD, and partly relaxed in r²SCAN with the channel's inner planes held. The barriers use this stack's line-up, HSE06 edges for the channel, and dielectric-dependent PBE0 edges for the vibrating glass. The channel is two mirrored halves, whose backs are capped with hydrogen and face each other across a gap.", "check_against_measurements": {"summary": "Barriers for holes were compared with 18 photoemission values from three groups, mostly of simple oxides on GaN. A change of insulator within one group's values was 0.63 eV off, against 1.03 eV for predicting no change, but among the metal oxides alone it was hardly better than predicting no change. Barriers for electrons failed the same check (1.6 eV off, no better than no change), and oxynitrides, the interface's own dipole and the other properties are unchecked.", "properties": {"barrier for holes": {"bar": "missed, with an error in a change of 0.63 eV, where 0.5 was allowed and predicting no change gives 1.03", "least_change_taken_as_resolved": "0.65 eV"}}, "failed": {"barrier for electrons": "an error in a change of 1.63 eV, against a bar of 0.50 and 1.60 for predicting no change"}}, "known_limit": "Against 12 measured cases on GaN and SiC, ten of this method's conduction edges were within about 0.8 eV, as often high as low. MgO's was about 3 eV too low, and that of an oxide of Al and Ti 1.5 eV too high. So a change in the barrier for electrons between insulators was no better than predicting none.", "caveats": ["By our own rule, a cell is partly crystallised if its cations' strongest Bragg peak is over half a perfect crystal's. Glassy ones have 0.15 to 0.4 of it, and some lie between.", "The hybrid's gaps of these glasses can miss those of real films by about 2 eV either way. Silica's is 9.9 eV against a measured 8.9 (Afanas'ev and Stesmans, 2000), and MgO's barriers on GaN are 2.3 eV for holes and 0.1 for electrons, against a measured 1.2 and 2.8 (Supardan and colleagues, 2019)."], "quench_ps": 13.8, "partly_crystallised": false, "strongest_bragg_peak_of_the_cations": 0.241, "barriers_ev": {"electrons": -0.409, "holes": 2.656}, "r2scan_gap_at_one_k_point_ev": 2.027, "largest_force_left_ev_angstrom": 0.146, "structure_from_learned_potential": {"lattice_angstrom": [[9.228, 5.328, 0.0], [-9.228, 5.328, 0.0], [0.0, 0.0, 44.958]], "sites_fractional": [["Si", 0.9963, 0.5011, 0.6092], ["Si", 0.1656, 0.8377, 0.6091], ["Si", 0.9954, 0.0008, 0.6107], ["Si", 0.1672, 0.3441, 0.6101], ["Si", 0.3331, 0.6738, 0.6088], ["Si", 0.336, 0.1714, 0.6111], ["Si", 0.4973, 0.5036, 0.6096], ["Si", 0.666, 0.8401, 0.6106], ["Si", 0.5002, 0.005, 0.6105], ["Si", 0.6682, 0.3413, 0.6103], ["Si", 0.836, 0.6714, 0.6094], ["Si", 0.8374, 0.1712, 0.6107], ["C", 0.1639, 0.6695, 0.5957], ["C", 0.3329, 0.0045, 0.5959], ["C", 0.1665, 0.172, 0.5983], ["C", 0.3335, 0.506, 0.5951], ["C", 0.4999, 0.8386, 0.5955], ["C", 0.4996, 0.3372, 0.5959], ["C", 0.6668, 0.6707, 0.5969], ["C", 0.8333, 0.0046, 0.5957], ["C", 0.6695, 0.1724, 0.5971], ["C", 0.8338, 0.5046, 0.5949], ["C", 0.0004, 0.8384, 0.5953], ["C", 0.9999, 0.3373, 0.5953], ["Si", 0.1659, 0.667, 0.5536], ["Si", 0.3333, 0.001, 0.5539], ["Si", 0.1666, 0.1675, 0.5547], ["Si", 0.3333, 0.5009, 0.5534], ["Si", 0.5002, 0.8344, 0.5538], ["Si", 0.4999, 0.3338, 0.5539], ["Si", 0.6666, 0.6673, 0.5542], ["Si", 0.8332, 0.0008, 0.5539], ["Si", 0.6674, 0.1676, 0.5544], ["Si", 0.8333, 0.5005, 0.5534], ["Si", 1.0, 0.8343, 0.5536], ["Si", 0.9997, 0.3337, 0.5535], ["C", 0.1667, 0.5, 0.5397], ["C", 0.3333, 0.8333, 0.5397], ["C", 0.1667, 1.0, 0.5397], ["C", 0.3333, 0.3333, 0.5397], ["C", 0.5, 0.6667, 0.5397], ["C", 0.5, 0.1667, 0.5397], ["C", 0.6667, 0.5, 0.5397], ["C", 0.8333, 0.8333, 0.5397], ["C", 0.6667, 1.0, 0.5397], ["C", 0.8333, 0.3333, 0.5397], ["C", 0.0, 0.6667, 0.5397], ["C", 0.0, 0.1667, 0.5397], ["Si", 0.1667, 0.5, 0.4975], ["Si", 0.3333, 0.8333, 0.4975], ["Si", 0.1667, 1.0, 0.4975], ["Si", 0.3333, 0.3333, 0.4975], ["Si", 0.5, 0.6667, 0.4975], ["Si", 0.5, 0.1667, 0.4975], ["Si", 0.6667, 0.5, 0.4975], ["Si", 0.8333, 0.8333, 0.4975], ["Si", 0.6667, 1.0, 0.4975], ["Si", 0.8333, 0.3333, 0.4975], ["Si", 0.0, 0.6667, 0.4975], ["Si", 0.0, 0.1667, 0.4975], ["C", 0.1667, 0.6667, 0.4835], ["C", 0.3333, 0.0, 0.4835], ["C", 0.1667, 0.1667, 0.4835], ["C", 0.3333, 0.5, 0.4835], ["C", 0.5, 0.8333, 0.4835], ["C", 0.5, 0.3333, 0.4835], ["C", 0.6667, 0.6667, 0.4835], ["C", 0.8333, 0.0, 0.4835], ["C", 0.6667, 0.1667, 0.4835], ["C", 0.8333, 0.5, 0.4835], ["C", 0.0, 0.8333, 0.4835], ["C", 0.0, 0.3333, 0.4835], ["Si", 0.1667, 0.6667, 0.4415], ["Si", 0.3333, 0.0, 0.4415], ["Si", 0.1667, 0.1667, 0.4415], ["Si", 0.3333, 0.5, 0.4415], ["Si", 0.5, 0.8333, 0.4415], ["Si", 0.5, 0.3333, 0.4415], ["Si", 0.6667, 0.6667, 0.4415], ["Si", 0.8333, 0.0, 0.4415], ["Si", 0.6667, 0.1667, 0.4415], ["Si", 0.8333, 0.5, 0.4415], ["Si", 0.0, 0.8333, 0.4415], ["Si", 0.0, 0.3333, 0.4415], ["C", 1.0, 0.5, 0.4277], ["C", 0.1667, 0.8333, 0.4277], ["C", 0.0, 0.0, 0.4277], ["C", 0.1667, 0.3333, 0.4277], ["C", 0.3333, 0.6667, 0.4277], ["C", 0.3333, 0.1667, 0.4277], ["C", 0.5, 0.5, 0.4277], ["C", 0.6667, 0.8333, 0.4277], ["C", 0.5, 1.0, 0.4277], ["C", 0.6667, 0.3333, 0.4277], ["C", 0.8333, 0.6667, 0.4277], ["C", 0.8333, 0.1667, 0.4277], ["Si", 1.0, 0.5, 0.3855], ["Si", 0.1667, 0.8333, 0.3855], ["Si", 0.0, 0.0, 0.3855], ["Si", 0.1667, 0.3333, 0.3855], ["Si", 0.3333, 0.6667, 0.3855], ["Si", 0.3333, 0.1667, 0.3855], ["Si", 0.5, 0.5, 0.3855], ["Si", 0.6667, 0.8333, 0.3855], ["Si", 0.5, 1.0, 0.3855], ["Si", 0.6667, 0.3333, 0.3855], ["Si", 0.8333, 0.6667, 0.3855], ["Si", 0.8333, 0.1667, 0.3855], ["C", 0.1667, 0.6667, 0.3715], ["C", 0.3333, 0.0, 0.3715], ["C", 0.1667, 0.1667, 0.3715], ["C", 0.3333, 0.5, 0.3715], ["C", 0.5, 0.8333, 0.3715], ["C", 0.5, 0.3333, 0.3715], ["C", 0.6667, 0.6667, 0.3715], ["C", 0.8333, 0.0, 0.3715], ["C", 0.6667, 0.1667, 0.3715], ["C", 0.8333, 0.5, 0.3715], ["C", 0.0, 0.8333, 0.3715], ["C", 0.0, 0.3333, 0.3715], ["H", 0.1667, 0.6667, 0.3477], ["H", 0.3333, 0.0, 0.3477], ["H", 0.1667, 0.1667, 0.3477], ["H", 0.3333, 0.5, 0.3477], ["H", 0.5, 0.8333, 0.3477], ["H", 0.5, 0.3333, 0.3477], ["H", 0.6667, 0.6667, 0.3477], ["H", 0.8333, 0.0, 0.3477], ["H", 0.6667, 0.1667, 0.3477], ["H", 0.8333, 0.5, 0.3477], ["H", 0.0, 0.8333, 0.3477], ["H", 0.0, 0.3333, 0.3477], ["Si", 0.0003, 0.502, 0.0004], ["Si", 0.169, 0.8353, 0.0], ["Si", 0.9958, 0.9949, 0.0004], ["Si", 0.164, 0.3299, 0.9999], ["Si", 0.3329, 0.6665, 0.0005], ["Si", 0.3382, 0.1664, 0.999], ["Si", 0.4976, 0.4985, 0.9998], ["Si", 0.6657, 0.8292, 0.0015], ["Si", 0.5019, 0.9984, 0.9998], ["Si", 0.6673, 0.3401, 0.9985], ["Si", 0.8368, 0.6675, 0.0031], ["Si", 0.8323, 0.1635, 0.9989], ["C", 0.1675, 0.6678, 0.0141], ["C", 0.3356, 0.0006, 0.0137], ["C", 0.167, 0.1631, 0.0127], ["C", 0.3311, 0.4988, 0.0136], ["C", 0.5006, 0.8318, 0.0146], ["C", 0.4996, 0.3334, 0.0138], ["C", 0.6659, 0.6639, 0.0147], ["C", 0.8315, 0.9977, 0.0146], ["C", 0.6673, 0.1699, 0.0122], ["C", 0.8336, 0.4991, 0.0147], ["C", 0.0034, 0.8349, 0.015], ["C", 0.9984, 0.3325, 0.0134], ["Si", 0.1669, 0.6669, 0.0561], ["Si", 0.3338, 0.0004, 0.0558], ["Si", 0.1669, 0.1659, 0.0555], ["Si", 0.3327, 0.4997, 0.0558], ["Si", 0.5001, 0.8332, 0.0563], ["Si", 0.4998, 0.3331, 0.0558], ["Si", 0.6661, 0.666, 0.0564], ["Si", 0.833, 0.9998, 0.0562], ["Si", 0.6669, 0.1677, 0.0551], ["Si", 0.833, 0.4991, 0.0563], ["Si", 0.0011, 0.8341, 0.0565], ["Si", 0.9995, 0.3331, 0.0556], ["C", 0.1667, 0.5, 0.0699], ["C", 0.3333, 0.8333, 0.0699], ["C", 0.1667, 1.0, 0.0699], ["C", 0.3333, 0.3333, 0.0699], ["C", 0.5, 0.6667, 0.0699], ["C", 0.5, 0.1667, 0.0699], ["C", 0.6667, 0.5, 0.0699], ["C", 0.8333, 0.8333, 0.0699], ["C", 0.6667, 1.0, 0.0699], ["C", 0.8333, 0.3333, 0.0699], ["C", 0.0, 0.6667, 0.0699], ["C", 0.0, 0.1667, 0.0699], ["Si", 0.1667, 0.5, 0.112], ["Si", 0.3333, 0.8333, 0.112], ["Si", 0.1667, 1.0, 0.112], ["Si", 0.3333, 0.3333, 0.112], ["Si", 0.5, 0.6667, 0.112], ["Si", 0.5, 0.1667, 0.112], ["Si", 0.6667, 0.5, 0.112], ["Si", 0.8333, 0.8333, 0.112], ["Si", 0.6667, 1.0, 0.112], ["Si", 0.8333, 0.3333, 0.112], ["Si", 0.0, 0.6667, 0.112], ["Si", 0.0, 0.1667, 0.112], ["C", 0.1667, 0.6667, 0.126], ["C", 0.3333, 0.0, 0.126], ["C", 0.1667, 0.1667, 0.126], ["C", 0.3333, 0.5, 0.126], ["C", 0.5, 0.8333, 0.126], ["C", 0.5, 0.3333, 0.126], ["C", 0.6667, 0.6667, 0.126], ["C", 0.8333, 0.0, 0.126], ["C", 0.6667, 0.1667, 0.126], ["C", 0.8333, 0.5, 0.126], ["C", 0.0, 0.8333, 0.126], ["C", 0.0, 0.3333, 0.126], ["Si", 0.1667, 0.6667, 0.168], ["Si", 0.3333, 0.0, 0.168], ["Si", 0.1667, 0.1667, 0.168], ["Si", 0.3333, 0.5, 0.168], ["Si", 0.5, 0.8333, 0.168], ["Si", 0.5, 0.3333, 0.168], ["Si", 0.6667, 0.6667, 0.168], ["Si", 0.8333, 0.0, 0.168], ["Si", 0.6667, 0.1667, 0.168], ["Si", 0.8333, 0.5, 0.168], ["Si", 0.0, 0.8333, 0.168], ["Si", 0.0, 0.3333, 0.168], ["C", 1.0, 0.5, 0.1819], ["C", 0.1667, 0.8333, 0.1819], ["C", 0.0, 0.0, 0.1819], ["C", 0.1667, 0.3333, 0.1819], ["C", 0.3333, 0.6667, 0.1819], ["C", 0.3333, 0.1667, 0.1819], ["C", 0.5, 0.5, 0.1819], ["C", 0.6667, 0.8333, 0.1819], ["C", 0.5, 1.0, 0.1819], ["C", 0.6667, 0.3333, 0.1819], ["C", 0.8333, 0.6667, 0.1819], ["C", 0.8333, 0.1667, 0.1819], ["Si", 1.0, 0.5, 0.224], ["Si", 0.1667, 0.8333, 0.224], ["Si", 0.0, 0.0, 0.224], ["Si", 0.1667, 0.3333, 0.224], ["Si", 0.3333, 0.6667, 0.224], ["Si", 0.3333, 0.1667, 0.224], ["Si", 0.5, 0.5, 0.224], ["Si", 0.6667, 0.8333, 0.224], ["Si", 0.5, 1.0, 0.224], ["Si", 0.6667, 0.3333, 0.224], ["Si", 0.8333, 0.6667, 0.224], ["Si", 0.8333, 0.1667, 0.224], ["C", 0.1667, 0.6667, 0.238], ["C", 0.3333, 0.0, 0.238], ["C", 0.1667, 0.1667, 0.238], ["C", 0.3333, 0.5, 0.238], ["C", 0.5, 0.8333, 0.238], ["C", 0.5, 0.3333, 0.238], ["C", 0.6667, 0.6667, 0.238], ["C", 0.8333, 0.0, 0.238], ["C", 0.6667, 0.1667, 0.238], ["C", 0.8333, 0.5, 0.238], ["C", 0.0, 0.8333, 0.238], ["C", 0.0, 0.3333, 0.238], ["H", 0.1667, 0.6667, 0.2618], ["H", 0.3333, 0.0, 0.2618], ["H", 0.1667, 0.1667, 0.2618], ["H", 0.3333, 0.5, 0.2618], ["H", 0.5, 0.8333, 0.2618], ["H", 0.5, 0.3333, 0.2618], ["H", 0.6667, 0.6667, 0.2618], ["H", 0.8333, 0.0, 0.2618], ["H", 0.6667, 0.1667, 0.2618], ["H", 0.8333, 0.5, 0.2618], ["H", 0.0, 0.8333, 0.2618], ["H", 0.0, 0.3333, 0.2618], ["Al", 0.9244, 0.0862, 0.9402], ["Al", 0.702, 0.8657, 0.8877], ["O", 0.0314, 0.2858, 0.7025], ["O", 0.471, 0.495, 0.646], ["O", 0.9816, 0.3574, 0.8623], ["O", 0.192, 0.8691, 0.7492], ["O", 0.1107, 0.5817, 0.7471], ["O", 0.5034, 0.2208, 0.697], ["O", 0.556, 0.8514, 0.9094], ["O", 0.7526, 0.9209, 0.786], ["Ga", 0.4076, 0.825, 0.8128], ["Ga", 0.6438, 0.2504, 0.8973], ["O", 0.7326, 0.2338, 0.7465], ["Ga", 0.561, 0.3018, 0.8376], ["O", 0.9829, 0.8867, 0.7644], ["O", 0.8129, 0.5344, 0.7452], ["Ga", 0.4392, 0.9107, 0.8897], ["O", 0.1493, 0.309, 0.9643], ["O", 0.166, 0.3769, 0.6464], ["O", 0.9998, 0.6263, 0.9122], ["O", 0.4369, 0.8079, 0.7454], ["Al", 0.6667, 0.563, 0.885], ["O", 0.8174, 0.3534, 0.9152], ["O", 0.9302, 0.5104, 0.8108], ["O", 0.847, 0.3963, 0.6983], ["O", 0.3364, 0.8929, 0.6966], ["O", 0.271, 0.0705, 0.7999], ["Ga", 0.1055, 0.9756, 0.7325], ["O", 0.1365, 0.1883, 0.8606], ["O", 0.6664, 0.8528, 0.6461], ["O", 0.0026, 0.6776, 0.6891], ["Al", 0.1921, 0.3047, 0.7221], ["O", 0.5926, 0.2851, 0.7994], ["O", 0.0003, 0.06, 0.81], ["O", 0.3291, 0.333, 0.7992], ["O", 0.8484, 0.6796, 0.9671], ["O", 0.5772, 0.3815, 0.9029], ["Al", 0.8778, 0.8581, 0.7961], ["O", 0.219, 0.1746, 0.7423], ["O", 0.1601, 0.8368, 0.646], ["Ga", 0.9679, 0.175, 0.8722], ["Ga", 0.5845, 0.7932, 0.7662], ["O", 0.2191, 0.7686, 0.8045], ["O", 0.4503, 0.0914, 0.754], ["O", 0.1357, 0.4566, 0.8055], ["O", 0.7099, 0.4935, 0.8519], ["Ga", 0.1921, 0.3728, 0.9267], ["O", 0.1735, 0.5225, 0.9141], ["O", 0.7339, 0.653, 0.7952], ["Al", 0.2741, 0.1942, 0.8854], ["O", 0.3546, 0.179, 0.6479], ["O", 0.7549, 0.6372, 0.9189], ["O", 0.4957, 0.0075, 0.6461], ["Ga", 0.8356, 0.6082, 0.8224], ["O", 0.8278, 0.8257, 0.6918], ["O", 0.0132, 0.2155, 0.9121], ["Ga", 0.3774, 0.2222, 0.7684], ["O", 0.6683, 0.3728, 0.9622], ["Ga", 0.4739, 0.3556, 0.6748], ["Al", 0.502, 0.8296, 0.947], ["Al", 0.6064, 0.1605, 0.7762], ["O", 0.8341, 0.1461, 0.9632], ["O", 0.837, 0.1992, 0.8122], ["Al", 0.8244, 0.51, 0.6678], ["O", 0.5378, 0.3812, 0.7502], ["O", 0.4417, 0.6808, 0.7965], ["O", 0.4874, 0.4939, 0.9638], ["Al", 0.9639, 0.3746, 0.8239], ["Ga", 0.9937, 0.4613, 0.8966], ["O", 0.9781, 0.4839, 0.6466], ["Ga", 0.3028, 0.9969, 0.9341], ["Ga", 0.1399, 0.8852, 0.7888], ["O", 0.9821, 0.8011, 0.8194], ["O", 0.4872, 0.0838, 0.9085], ["Ga", 0.6681, 0.069, 0.8367], ["O", 0.473, 0.6573, 0.6944], ["O", 0.7583, 0.0448, 0.7045], ["Ga", 0.6509, 0.6748, 0.7009], ["Al", 0.6769, 0.5572, 0.7609], ["O", 0.0006, 0.5234, 0.9642], ["O", 0.3627, 0.1687, 0.9618], ["Ga", 0.9684, 0.5661, 0.7228], ["Al", 0.899, 0.1096, 0.7872], ["Ga", 0.4015, 0.059, 0.6727], ["O", 0.9664, 0.9733, 0.9638], ["O", 0.8326, 0.9267, 0.9168], ["Al", 0.8623, 0.1994, 0.725], ["O", 0.6522, 0.705, 0.8707], ["O", 0.3228, 0.67, 0.6451], ["Al", 0.0025, 0.3438, 0.667], ["O", 0.321, 0.3745, 0.6923], ["O", 0.3306, 0.3405, 0.9119], ["Ga", 0.4779, 0.3521, 0.9397], ["O", 0.3016, 0.8269, 0.9181], ["O", 0.1224, 0.9767, 0.6937], ["O", 0.6556, 0.8133, 0.964], ["O", 0.4797, 0.896, 0.8509], ["Ga", 0.1587, 0.6689, 0.9389], ["O", 0.6305, 0.6785, 0.7436], ["O", 0.201, 0.5695, 0.6923], ["O", 0.8672, 0.18, 0.6475], ["Ga", 0.3338, 0.6308, 0.7238], ["Ga", 0.2065, 0.7281, 0.6726], ["Ga", 0.3043, 0.4808, 0.7874], ["Al", 0.9857, 0.8383, 0.6715], ["Ga", 0.0974, 0.5924, 0.7861], ["O", 0.5636, 0.0048, 0.7999], ["Ga", 0.8338, 0.5238, 0.9388], ["O", 0.2072, 0.0431, 0.9074], ["O", 0.6526, 0.212, 0.8573], ["O", 0.382, 0.2292, 0.8532], ["Ga", 0.2015, 0.1683, 0.8225], ["Ga", 0.6625, 0.3429, 0.7226], ["O", 0.6631, 0.5062, 0.6923], ["Al", 0.8069, 0.7895, 0.9432], ["O", 0.7792, 0.0281, 0.8648], ["O", 0.2847, 0.4667, 0.7466], ["O", 0.8563, 0.6718, 0.6458], ["O", 0.9683, 0.2005, 0.7552], ["Al", 0.3347, 0.5258, 0.668], ["O", 0.1767, 0.8405, 0.9634], ["O", 0.9728, 0.9762, 0.6468], ["O", 0.6763, 0.3692, 0.646], ["Al", 0.3647, 0.9242, 0.7354], ["O", 0.4992, 0.978, 0.9639], ["O", 0.3383, 0.6801, 0.9634], ["Ga", 0.8055, 0.9781, 0.672]]}, "structure_after_r2scan": {"lattice_angstrom": [[9.228, 5.328, 0.0], [-9.228, 5.328, 0.0], [0.0, 0.0, 44.958]], "sites_fractional": [["Si", 0.9958, 0.498, 0.6088], ["Si", 0.1652, 0.835, 0.6089], ["Si", 0.9947, 0.9979, 0.6104], ["Si", 0.1666, 0.341, 0.6098], ["Si", 0.3329, 0.6712, 0.6085], ["Si", 0.3355, 0.1687, 0.6106], ["Si", 0.4969, 0.5009, 0.6091], ["Si", 0.6654, 0.837, 0.6102], ["Si", 0.5, 0.0023, 0.6101], ["Si", 0.6673, 0.3387, 0.6098], ["Si", 0.8356, 0.6685, 0.609], ["Si", 0.8366, 0.1682, 0.6103], ["C", 0.1636, 0.667, 0.5958], ["C", 0.3324, 0.0018, 0.5958], ["C", 0.166, 0.1694, 0.5983], ["C", 0.333, 0.5036, 0.595], ["C", 0.4994, 0.836, 0.5954], ["C", 0.499, 0.3348, 0.5957], ["C", 0.6665, 0.6681, 0.5967], ["C", 0.8327, 0.0019, 0.5955], ["C", 0.6689, 0.1702, 0.597], ["C", 0.8333, 0.5019, 0.5948], ["C", 0.0001, 0.8359, 0.5952], ["C", 0.9995, 0.3346, 0.5951], ["Si", 0.1658, 0.6666, 0.5536], ["Si", 0.3331, 0.0005, 0.5538], ["Si", 0.1664, 0.1671, 0.5546], ["Si", 0.3332, 0.5006, 0.5534], ["Si", 0.5001, 0.834, 0.5537], ["Si", 0.4997, 0.3334, 0.5537], ["Si", 0.6666, 0.6669, 0.5541], ["Si", 0.8331, 0.0004, 0.5538], ["Si", 0.6674, 0.1672, 0.5543], ["Si", 0.8333, 0.5002, 0.5533], ["Si", 1.0, 0.8339, 0.5535], ["Si", 0.9996, 0.3333, 0.5534], ["C", 0.1667, 0.5, 0.5397], ["C", 0.3333, 0.8333, 0.5397], ["C", 0.1667, 1.0, 0.5397], ["C", 0.3333, 0.3333, 0.5397], ["C", 0.5, 0.6667, 0.5397], ["C", 0.5, 0.1667, 0.5397], ["C", 0.6667, 0.5, 0.5397], ["C", 0.8333, 0.8333, 0.5397], ["C", 0.6667, 1.0, 0.5397], ["C", 0.8333, 0.3333, 0.5397], ["C", 0.0, 0.6667, 0.5397], ["C", 0.0, 0.1667, 0.5397], ["Si", 0.1667, 0.5, 0.4975], ["Si", 0.3333, 0.8333, 0.4975], ["Si", 0.1667, 1.0, 0.4975], ["Si", 0.3333, 0.3333, 0.4975], ["Si", 0.5, 0.6667, 0.4975], ["Si", 0.5, 0.1667, 0.4975], ["Si", 0.6667, 0.5, 0.4975], ["Si", 0.8333, 0.8333, 0.4975], ["Si", 0.6667, 1.0, 0.4975], ["Si", 0.8333, 0.3333, 0.4975], ["Si", 0.0, 0.6667, 0.4975], ["Si", 0.0, 0.1667, 0.4975], ["C", 0.1667, 0.6667, 0.4835], ["C", 0.3333, 0.0, 0.4835], ["C", 0.1667, 0.1667, 0.4835], ["C", 0.3333, 0.5, 0.4835], ["C", 0.5, 0.8333, 0.4835], ["C", 0.5, 0.3333, 0.4835], ["C", 0.6667, 0.6667, 0.4835], ["C", 0.8333, 0.0, 0.4835], ["C", 0.6667, 0.1667, 0.4835], ["C", 0.8333, 0.5, 0.4835], ["C", 0.0, 0.8333, 0.4835], ["C", 0.0, 0.3333, 0.4835], ["Si", 0.1667, 0.6667, 0.4415], ["Si", 0.3333, 0.0, 0.4415], ["Si", 0.1667, 0.1667, 0.4415], ["Si", 0.3333, 0.5, 0.4415], ["Si", 0.5, 0.8333, 0.4415], ["Si", 0.5, 0.3333, 0.4415], ["Si", 0.6667, 0.6667, 0.4415], ["Si", 0.8333, 0.0, 0.4415], ["Si", 0.6667, 0.1667, 0.4415], ["Si", 0.8333, 0.5, 0.4415], ["Si", 0.0, 0.8333, 0.4415], ["Si", 0.0, 0.3333, 0.4415], ["C", 1.0, 0.5, 0.4277], ["C", 0.1667, 0.8333, 0.4277], ["C", 0.0, 0.0, 0.4277], ["C", 0.1667, 0.3333, 0.4277], ["C", 0.3333, 0.6667, 0.4277], ["C", 0.3333, 0.1667, 0.4277], ["C", 0.5, 0.5, 0.4277], ["C", 0.6667, 0.8333, 0.4277], ["C", 0.5, 1.0, 0.4277], ["C", 0.6667, 0.3333, 0.4277], ["C", 0.8333, 0.6667, 0.4277], ["C", 0.8333, 0.1667, 0.4277], ["Si", 1.0, 0.5, 0.3855], ["Si", 0.1667, 0.8333, 0.3855], ["Si", 0.0, 0.0, 0.3855], ["Si", 0.1667, 0.3333, 0.3855], ["Si", 0.3333, 0.6667, 0.3855], ["Si", 0.3333, 0.1667, 0.3855], ["Si", 0.5, 0.5, 0.3855], ["Si", 0.6667, 0.8333, 0.3855], ["Si", 0.5, 1.0, 0.3855], ["Si", 0.6667, 0.3333, 0.3855], ["Si", 0.8333, 0.6667, 0.3855], ["Si", 0.8333, 0.1667, 0.3855], ["C", 0.1667, 0.6667, 0.3715], ["C", 0.3333, 0.0, 0.3715], ["C", 0.1667, 0.1667, 0.3715], ["C", 0.3333, 0.5, 0.3715], ["C", 0.5, 0.8333, 0.3715], ["C", 0.5, 0.3333, 0.3715], ["C", 0.6667, 0.6667, 0.3715], ["C", 0.8333, 0.0, 0.3715], ["C", 0.6667, 0.1667, 0.3715], ["C", 0.8333, 0.5, 0.3715], ["C", 0.0, 0.8333, 0.3715], ["C", 0.0, 0.3333, 0.3715], ["H", 0.1667, 0.6667, 0.3477], ["H", 0.3333, 0.0, 0.3477], ["H", 0.1667, 0.1667, 0.3477], ["H", 0.3333, 0.5, 0.3477], ["H", 0.5, 0.8333, 0.3477], ["H", 0.5, 0.3333, 0.3477], ["H", 0.6667, 0.6667, 0.3477], ["H", 0.8333, 0.0, 0.3477], ["H", 0.6667, 0.1667, 0.3477], ["H", 0.8333, 0.5, 0.3477], ["H", 0.0, 0.8333, 0.3477], ["H", 0.0, 0.3333, 0.3477], ["Si", 0.0003, 0.5006, 0.0003], ["Si", 0.1688, 0.834, 0.9997], ["Si", 0.9961, 0.9937, 0.0004], ["Si", 0.1643, 0.3287, 0.9997], ["Si", 0.3324, 0.6651, 0.0001], ["Si", 0.3378, 0.1648, 0.9988], ["Si", 0.4978, 0.4972, 0.9995], ["Si", 0.6669, 0.8279, 0.0017], ["Si", 0.5016, 0.9969, 0.9993], ["Si", 0.6671, 0.338, 0.9985], ["Si", 0.837, 0.666, 0.003], ["Si", 0.8327, 0.1622, 0.9987], ["C", 0.1676, 0.6667, 0.0138], ["C", 0.3357, 0.9992, 0.0133], ["C", 0.1672, 0.1621, 0.0125], ["C", 0.3313, 0.498, 0.0133], ["C", 0.5008, 0.8304, 0.0142], ["C", 0.4993, 0.332, 0.0136], ["C", 0.6664, 0.6624, 0.0145], ["C", 0.8321, 0.9969, 0.0145], ["C", 0.6672, 0.168, 0.0118], ["C", 0.8337, 0.4977, 0.0146], ["C", 0.0035, 0.8337, 0.0148], ["C", 0.9987, 0.3315, 0.0132], ["Si", 0.1669, 0.6667, 0.0559], ["Si", 0.3338, 0.0001, 0.0556], ["Si", 0.1669, 0.1655, 0.0554], ["Si", 0.3327, 0.4996, 0.0557], ["Si", 0.5001, 0.8329, 0.0561], ["Si", 0.4998, 0.3328, 0.0557], ["Si", 0.6661, 0.6656, 0.0564], ["Si", 0.833, 0.9996, 0.0562], ["Si", 0.6668, 0.1673, 0.055], ["Si", 0.833, 0.4988, 0.0563], ["Si", 0.0012, 0.834, 0.0564], ["Si", 0.9995, 0.333, 0.0555], ["C", 0.1667, 0.5, 0.0699], ["C", 0.3333, 0.8333, 0.0699], ["C", 0.1667, 1.0, 0.0699], ["C", 0.3333, 0.3333, 0.0699], ["C", 0.5, 0.6667, 0.0699], ["C", 0.5, 0.1667, 0.0699], ["C", 0.6667, 0.5, 0.0699], ["C", 0.8333, 0.8333, 0.0699], ["C", 0.6667, 1.0, 0.0699], ["C", 0.8333, 0.3333, 0.0699], ["C", 0.0, 0.6667, 0.0699], ["C", 0.0, 0.1667, 0.0699], ["Si", 0.1667, 0.5, 0.112], ["Si", 0.3333, 0.8333, 0.112], ["Si", 0.1667, 1.0, 0.112], ["Si", 0.3333, 0.3333, 0.112], ["Si", 0.5, 0.6667, 0.112], ["Si", 0.5, 0.1667, 0.112], ["Si", 0.6667, 0.5, 0.112], ["Si", 0.8333, 0.8333, 0.112], ["Si", 0.6667, 1.0, 0.112], ["Si", 0.8333, 0.3333, 0.112], ["Si", 0.0, 0.6667, 0.112], ["Si", 0.0, 0.1667, 0.112], ["C", 0.1667, 0.6667, 0.126], ["C", 0.3333, 0.0, 0.126], ["C", 0.1667, 0.1667, 0.126], ["C", 0.3333, 0.5, 0.126], ["C", 0.5, 0.8333, 0.126], ["C", 0.5, 0.3333, 0.126], ["C", 0.6667, 0.6667, 0.126], ["C", 0.8333, 0.0, 0.126], ["C", 0.6667, 0.1667, 0.126], ["C", 0.8333, 0.5, 0.126], ["C", 0.0, 0.8333, 0.126], ["C", 0.0, 0.3333, 0.126], ["Si", 0.1667, 0.6667, 0.168], ["Si", 0.3333, 0.0, 0.168], ["Si", 0.1667, 0.1667, 0.168], ["Si", 0.3333, 0.5, 0.168], ["Si", 0.5, 0.8333, 0.168], ["Si", 0.5, 0.3333, 0.168], ["Si", 0.6667, 0.6667, 0.168], ["Si", 0.8333, 0.0, 0.168], ["Si", 0.6667, 0.1667, 0.168], ["Si", 0.8333, 0.5, 0.168], ["Si", 0.0, 0.8333, 0.168], ["Si", 0.0, 0.3333, 0.168], ["C", 1.0, 0.5, 0.1819], ["C", 0.1667, 0.8333, 0.1819], ["C", 0.0, 0.0, 0.1819], ["C", 0.1667, 0.3333, 0.1819], ["C", 0.3333, 0.6667, 0.1819], ["C", 0.3333, 0.1667, 0.1819], ["C", 0.5, 0.5, 0.1819], ["C", 0.6667, 0.8333, 0.1819], ["C", 0.5, 1.0, 0.1819], ["C", 0.6667, 0.3333, 0.1819], ["C", 0.8333, 0.6667, 0.1819], ["C", 0.8333, 0.1667, 0.1819], ["Si", 1.0, 0.5, 0.224], ["Si", 0.1667, 0.8333, 0.224], ["Si", 0.0, 0.0, 0.224], ["Si", 0.1667, 0.3333, 0.224], ["Si", 0.3333, 0.6667, 0.224], ["Si", 0.3333, 0.1667, 0.224], ["Si", 0.5, 0.5, 0.224], ["Si", 0.6667, 0.8333, 0.224], ["Si", 0.5, 1.0, 0.224], ["Si", 0.6667, 0.3333, 0.224], ["Si", 0.8333, 0.6667, 0.224], ["Si", 0.8333, 0.1667, 0.224], ["C", 0.1667, 0.6667, 0.238], ["C", 0.3333, 0.0, 0.238], ["C", 0.1667, 0.1667, 0.238], ["C", 0.3333, 0.5, 0.238], ["C", 0.5, 0.8333, 0.238], ["C", 0.5, 0.3333, 0.238], ["C", 0.6667, 0.6667, 0.238], ["C", 0.8333, 0.0, 0.238], ["C", 0.6667, 0.1667, 0.238], ["C", 0.8333, 0.5, 0.238], ["C", 0.0, 0.8333, 0.238], ["C", 0.0, 0.3333, 0.238], ["H", 0.1667, 0.6667, 0.2618], ["H", 0.3333, 0.0, 0.2618], ["H", 0.1667, 0.1667, 0.2618], ["H", 0.3333, 0.5, 0.2618], ["H", 0.5, 0.8333, 0.2618], ["H", 0.5, 0.3333, 0.2618], ["H", 0.6667, 0.6667, 0.2618], ["H", 0.8333, 0.0, 0.2618], ["H", 0.6667, 0.1667, 0.2618], ["H", 0.8333, 0.5, 0.2618], ["H", 0.0, 0.8333, 0.2618], ["H", 0.0, 0.3333, 0.2618], ["Al", 0.9235, 0.0814, 0.9403], ["Al", 0.6985, 0.8578, 0.8879], ["O", 0.0306, 0.2785, 0.7022], ["O", 0.47, 0.4896, 0.6456], ["O", 0.9812, 0.3498, 0.8624], ["O", 0.1925, 0.861, 0.7487], ["O", 0.1084, 0.5718, 0.7469], ["O", 0.5036, 0.2146, 0.6965], ["O", 0.5513, 0.8441, 0.9096], ["O", 0.7525, 0.9102, 0.7855], ["Ga", 0.4083, 0.8172, 0.8127], ["Ga", 0.6413, 0.2423, 0.898], ["O", 0.7303, 0.2235, 0.7458], ["Ga", 0.5624, 0.2951, 0.8378], ["O", 0.9811, 0.8739, 0.7638], ["O", 0.8116, 0.5254, 0.7447], ["Ga", 0.435, 0.9023, 0.8896], ["O", 0.1504, 0.3061, 0.964], ["O", 0.1651, 0.3733, 0.6462], ["O", 0.996, 0.6184, 0.9119], ["O", 0.4378, 0.8007, 0.7447], ["Al", 0.6657, 0.5565, 0.8851], ["O", 0.8154, 0.3457, 0.9153], ["O", 0.9303, 0.5012, 0.8108], ["O", 0.8458, 0.3901, 0.6976], ["O", 0.3363, 0.8871, 0.6962], ["O", 0.2698, 0.0617, 0.7991], ["Ga", 0.1021, 0.9639, 0.732], ["O", 0.1366, 0.1849, 0.8598], ["O", 0.6646, 0.8464, 0.6458], ["O", 0.0015, 0.6705, 0.6889], ["Al", 0.1928, 0.2964, 0.7208], ["O", 0.5984, 0.2781, 0.7999], ["O", 0.0005, 0.0484, 0.8095], ["O", 0.326, 0.3222, 0.7981], ["O", 0.8497, 0.6765, 0.9669], ["O", 0.5761, 0.3749, 0.9028], ["Al", 0.8777, 0.8476, 0.7956], ["O", 0.2165, 0.1647, 0.7412], ["O", 0.1584, 0.8319, 0.6459], ["Ga", 0.967, 0.1671, 0.8724], ["Ga", 0.5835, 0.7839, 0.7659], ["O", 0.2202, 0.7595, 0.8037], ["O", 0.4494, 0.0832, 0.7538], ["O", 0.1342, 0.4461, 0.805], ["O", 0.7091, 0.4873, 0.852], ["Ga", 0.1922, 0.3684, 0.9266], ["O", 0.1713, 0.5166, 0.9138], ["O", 0.7332, 0.6424, 0.7949], ["Al", 0.2758, 0.195, 0.885], ["O", 0.3558, 0.1742, 0.6476], ["O", 0.7548, 0.6331, 0.9187], ["O", 0.4954, 0.0025, 0.6458], ["Ga", 0.8352, 0.5983, 0.8222], ["O", 0.8263, 0.8178, 0.6913], ["O", 0.0134, 0.2091, 0.912], ["Ga", 0.3734, 0.212, 0.7672], ["O", 0.6677, 0.3697, 0.962], ["Ga", 0.4753, 0.3497, 0.6736], ["Al", 0.5065, 0.8267, 0.9477], ["Al", 0.6059, 0.1532, 0.7759], ["O", 0.8339, 0.1428, 0.963], ["O", 0.8383, 0.1892, 0.8128], ["Al", 0.8245, 0.5045, 0.6672], ["O", 0.537, 0.371, 0.7502], ["O", 0.4399, 0.6718, 0.7959], ["O", 0.4882, 0.4925, 0.9633], ["Al", 0.9643, 0.3657, 0.8241], ["Ga", 0.9909, 0.4535, 0.8968], ["O", 0.9763, 0.478, 0.6463], ["Ga", 0.2967, 0.9917, 0.9336], ["Ga", 0.1399, 0.8757, 0.7883], ["O", 0.9816, 0.7904, 0.8188], ["O", 0.4832, 0.0757, 0.9082], ["Ga", 0.6673, 0.062, 0.837], ["O", 0.4722, 0.6494, 0.6942], ["O", 0.7584, 0.0372, 0.7038], ["Ga", 0.65, 0.6671, 0.7006], ["Al", 0.6756, 0.547, 0.7607], ["O", 0.0006, 0.5214, 0.9639], ["O", 0.3624, 0.166, 0.9614], ["Ga", 0.9677, 0.5582, 0.7223], ["Al", 0.8975, 0.0984, 0.7874], ["Ga", 0.4016, 0.0532, 0.6721], ["O", 0.9665, 0.9698, 0.9636], ["O", 0.8296, 0.9217, 0.9168], ["Al", 0.8618, 0.1894, 0.7248], ["O", 0.6483, 0.697, 0.8708], ["O", 0.3223, 0.6653, 0.645], ["Al", 0.0009, 0.3375, 0.6667], ["O", 0.3212, 0.3674, 0.6915], ["O", 0.3332, 0.342, 0.9111], ["Ga", 0.4781, 0.349, 0.9399], ["O", 0.2858, 0.8209, 0.9151], ["O", 0.1197, 0.9694, 0.6932], ["O", 0.6576, 0.8101, 0.9641], ["O", 0.478, 0.8876, 0.8509], ["Ga", 0.1581, 0.6652, 0.9385], ["O", 0.6296, 0.669, 0.7434], ["O", 0.2004, 0.5639, 0.6921], ["O", 0.867, 0.1753, 0.6471], ["Ga", 0.3332, 0.6225, 0.7234], ["Ga", 0.2065, 0.7227, 0.672], ["Ga", 0.3028, 0.4711, 0.7868], ["Al", 0.9843, 0.8312, 0.6708], ["Ga", 0.0962, 0.5825, 0.786], ["O", 0.5642, 0.9972, 0.7998], ["Ga", 0.834, 0.5196, 0.9392], ["O", 0.2049, 0.0448, 0.9073], ["O", 0.6519, 0.2043, 0.8577], ["O", 0.3813, 0.2229, 0.8525], ["Ga", 0.2019, 0.1596, 0.8222], ["Ga", 0.6623, 0.335, 0.722], ["O", 0.6628, 0.4997, 0.6919], ["Al", 0.8082, 0.786, 0.9433], ["O", 0.778, 0.0194, 0.8647], ["O", 0.2844, 0.4577, 0.746], ["O", 0.8569, 0.6668, 0.6455], ["O", 0.9632, 0.1877, 0.7553], ["Al", 0.3343, 0.5197, 0.6674], ["O", 0.1765, 0.8377, 0.9629], ["O", 0.9708, 0.9701, 0.6465], ["O", 0.6741, 0.3661, 0.6457], ["Al", 0.3654, 0.9169, 0.7349], ["O", 0.4985, 0.9737, 0.9633], ["O", 0.3384, 0.6794, 0.9628], ["Ga", 0.8051, 0.9711, 0.6712]]}, "definitions": "The barrier for holes is the channel's valence edge less the insulator's, and that for electrons is the insulator's conduction edge less the channel's. By our own rule, the glass's valence edge passes over one filled level for every 20 anions, which in oxides usually puts it 0.2 to 0.7 eV under the highest, and with nitrogen can put it further. Its conduction edge passes over up to as many empty levels that are spread over fewer than ten atoms.", "run_times": ["r²SCAN and HSE06 on the channel's crystal (8 atoms): 8 s on 16 vCPUs (Intel Xeon).", "melt, quench and vibrations of the glass with PET-MAD, 6 runs (125 atoms): 1,431 to 3,516 s each on 4 vCPUs (AMD EPYC, Intel Xeon).", "r²SCAN relaxation of the glass in the DFT code, 6 runs (125 atoms): 185 to 654 s each on 16 vCPUs (AMD EPYC, Intel Xeon).", "levels of the glass in the DFT code, once with HSE06 and twice with dielectric-dependent PBE0, 6 runs (125 atoms): 289 to 630 s each on 16 vCPUs (AMD EPYC, Intel Xeon).", "melt and quench of the insulator on the channel with PET-MAD, 10 runs (295 atoms): 761 to 2,225 s each on 16 vCPUs (AMD EPYC, Intel Xeon).", "r²SCAN relaxation of the stack in the DFT code, 10 runs (391 atoms): 231 to 528 s each on 16 vCPUs (Intel Xeon)."]}